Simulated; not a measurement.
{"property": "capture of carriers at a defect's level", "host": "α-quartz SiO₂", "formula": "SiO2", "space_group": "P3_221", "defect": "an interstitial N", "symbol": "N_i", "level": "(-1/-2)", "method": "Every value is calculated by DFT, and not measured, in our plane-wave PAW DFT code. Each is under its method's name: the screened hybrid HSE06; DD-r²SCAN, which is r²SCAN with a share of 1/ε∞ = 0.417 of unscreened exact exchange; the middle-range hybrid HISS; or plain r²SCAN, whose gap is too narrow. The cell has 144 sites, on r²SCAN's lattice, with one mean-value k-point and smooth cutoffs centred on 510 eV (HSE06 and HISS) and 540 eV (DD-r²SCAN and r²SCAN). Each charge's start came from a search of many sites, shapes and spins in r²SCAN and HSE06. HSE06 relaxed those starts. To find two states that a downhill path joins, one charge's structure is then given the other charge and relaxed. Each method relaxed both states at those spins, and followed each along the line through the minima, with closed shells kept unpolarised. Lower electronic states were searched for at both minima's structures, and not at the other points. The points take a looser SCF tolerance than the default, which moved a test's energy by under 0.2 meV. Where the carrier leaves its orbital on the defect, the difference of the two curves is extended as a straight line. Levels have Kumagai and Oba's correction (Phys. Rev. B 89, 195205), and count from that method's own band edges. The ions beyond the cell are added, as a second vibration that a point charge displaces, to the relaxation energies, Huang–Rhys factors, light, barriers and cross-sections. Cross-sections follow Alkauskas, Yan and Van de Walle (Phys. Rev. B 90, 075202), on each method's anharmonic curves. All take HSE06's electron–phonon coupling with the bands within 26 meV of the edge, uncorrected for the cell's charge, and a point charge's Sommerfeld factor at HSE06's harmonic mean mass. That analysis is by our own code. There is no spin–orbit coupling, dispersion term, vibrational entropy or narrowing of the gap by vibrations.", "lab_check": {"result": "This kind missed most of the marks that were set before it was compared with measurements. Only its levels passed. The figures are HSE06's, mostly for Si, Ge and GaN, and no gate oxide or silicon nitride was checked.", "levels": "Passed in HSE06 and DD-r²SCAN, and missed in the other two. 55 of 57 were found, and missed by 0.13 eV on average (10% of the gap), and by up to 0.67. DD-r²SCAN's missed by 0.13, HISS's by 0.18 and r²SCAN's by 0.28. Differences within a host missed by 0.14 eV, which is 90% of their mean size, though those over 0.2 eV had the right sign in 93% of pairs. The only three in oxides (Ga₂O₃ and ZnO) were all about 0.4 eV too shallow (34 to 71% of their depth). HSE06's gaps of GaN and AlN are 8% too narrow, and the other hybrids' 5 to 16% too wide. Oxides' gaps may be further off.", "relaxation_energies": "Missed. 20 were too large by 0.17 eV on average (53% of the measured mean), as an offset and not a factor, and the other hybrids' were larger still. In GaN about 0.07 eV of that comes from how the measured ones are defined. Changes within a host were good to 28%, and those over 0.1 eV had the right sign in 96% of pairs. Ten phonon energies were 37% too low, largely as they leave out the ions beyond the cell.", "light": "Missed. All 16 energies were too low, by 0.45 eV on average (17%; DD-r²SCAN's missed by 12% and HISS's by 11%) and by up to 1.3 in ZnO, though changes over 0.2 eV within a host all had the right sign. Ten widths in GaN were within 11% on average, but their order was unreliable.", "cross_sections": "Missed badly. 30 of 44 got a value. The 16 that release under three times their relaxation energy were off by a median factor of 10, and by up to 10⁵. The other 14 were off by a median factor of about 6,000, and by up to 10¹⁰ or more, nearly all too low, as were all 7 at attractive centres.", "barriers": "Missed. The cross-sections' own had a value for only 11, which missed by 0.02 eV on average, or as much as their size. Of the 16 classical barriers on the curves, 8 were under 0.1 eV, and the rest were 0.12 to 2.3 eV. So a high barrier or a small cross-section here doesn't show that the real capture is slow."}, "known_error": "A random sample, of 69 levels of 25 defects, was repeated in HSE06 in a cell about twice as large, at one k-point. In gaps over 2 eV the levels moved by 0.3% of the gap on average, the relaxation energies by 1.5% of their mean and the barriers by 5% of theirs. In narrower gaps those were 1.3%, 7% and 27%, the last mostly in a few cases. Cross-sections typically moved under twofold, but at worst by over 10⁵ (in Ge). By the later, fuller set of those repeats, about one in nine distances between the minima, and one in seven Huang–Rhys factors, moved by 10% or more. Searching 26 crossings in all coordinates changed their barriers by about 20% of their mean, and lowered 5 by over 0.1 eV. In a small cell, VASP's HSE06 repeated 172 sums of the two relaxation energies to 0.3% of their mean in the wider gaps, and to 0.5% in the narrower. In one more it ended in another electronic state, and was 55% higher. A barrier that rests on an extended curve is rough. Searching 47 defects again, with three times the random moves, found a state that was over 0.1 eV lower at 5 of their 154 stable charges (3%), all in oxides.", "definitions": "Q is the mass-weighted distance along the straight line from the higher charge's minimum (x = 0) to the lower's (x = 1). A charge's relaxation energy is its energy at the other's structure above its own minimum. Its phonon energy is from the cell's curvature along Q about that minimum, and its Huang–Rhys factor counts the phonons in its relaxation. A barrier on the curves is the least classical energy at which the two states meet, with the carrier at its band's edge. Tunnelling or a crossing off the line can make a real activation energy far lower, and a repulsive centre's field adds to it. Marcus's is (released − λ)²/4λ, for the mean relaxation energy λ, where the two are within twofold. A capture is inverted if it releases more than the final charge's relaxation energy. Light's energies are vertical ones, between the level and that band's edge. They're given where they lie in the gap and both charges keep the carrier on the defect, and don't show that it glows. A width is at half height, for a Gaussian. It takes one vibration along the line for all those in the cell, and so is narrower than they would give wherever soft and stiff ones both take part. A cross-section is for direct capture by many phonons alone, into one final structure, and is the coefficient over √(3kT/m), with the density-of-states mass. It leaves out capture through excited or hydrogen-like states, other vibrations, Auger capture and light, so a real one can be far larger. The carrier is taken to be in its band, though many oxides trap holes by themselves. A host's atom between the sites, with an empty site beside it, has sometimes just swung aside by about 1 Å, with its bonds whole. A small v is a vacancy.", "notes_with_values_in_HSE06_unless_they_name_another_method": ["Some of these results are doubtful; see the notes after them."], "band_gap_eV": {"HSE06": 7.82, "DD-r²SCAN": 10.58, "HISS": 8.97, "r²SCAN": 6.61}, "level_above_valence_band_eV": {"HSE06": 6.3, "DD-r²SCAN": 7.98, "HISS": 7.07, "r²SCAN": 5.26}, "distance_between_the_minima_u½Å": {"HSE06": 6.35, "DD-r²SCAN": 7.08, "HISS": 7.07, "r²SCAN": 5.89}, "longest_move_of_an_atom_Å": {"HSE06": 0.78, "DD-r²SCAN": 0.88, "HISS": 0.88, "r²SCAN": 0.7}, "part_of_each_relaxation_energy_from_ions_beyond_the_cell_eV": 0.33, "states": [{"charge": -1, "net_spin_μB": 0, "structure_in_HSE06": "One O lies between the sites, with 1 N at 1.54 Å and 1 Si at 1.72 Å. One N lies on a 2-fold site of O, with 1 O at 1.54 Å and 2 Si at 1.68 to 1.73 Å. Those two atoms are 1.54 Å apart.", "relaxation_energy_eV": {"HSE06": 2.95, "DD-r²SCAN": 3.34, "HISS": 3.31, "r²SCAN": 2.63}, "phonon_energy_meV": {"HSE06": 26, "DD-r²SCAN": 25, "HISS": 26, "r²SCAN": 25}, "Huang_Rhys_factor": {"HSE06": 110.0, "DD-r²SCAN": 120.0, "HISS": 120.0, "r²SCAN": 94.0}}, {"charge": -2, "net_spin_μB": 1, "structure_in_HSE06": "One O lies between the sites, with 2 Si at 1.71 to 1.76 Å and 1 N at 2.14 Å. One N lies 0.71 Å from a 2-fold site of O, with 2 Si at 1.73 to 1.76 Å and 1 O at 2.14 Å. Those two atoms are 2.14 Å apart.", "relaxation_is_a_rough_one_from_an_extended_curve_in": "HSE06, DD-r²SCAN, HISS and r²SCAN", "relaxation_energy_eV": {"HSE06": 5.3, "DD-r²SCAN": 5.97, "HISS": 5.96, "r²SCAN": 4.73}, "phonon_energy_meV": {"HSE06": 39, "DD-r²SCAN": 37, "HISS": 38, "r²SCAN": 40}, "Huang_Rhys_factor": {"HSE06": 130.0, "DD-r²SCAN": 160.0, "HISS": 150.0, "r²SCAN": 110.0}}], "electron_capture": {"reaction": "N_i(-1) + e⁻ → N_i(-2)", "centre": "repulsive", "energy_released_eV": {"HSE06": 1.52, "DD-r²SCAN": 2.6, "HISS": 1.91, "r²SCAN": 1.35}, "barrier_rests_on_an_extended_curve_in": "r²SCAN", "Marcus's_barrier_eV": {"HSE06": 0.41, "DD-r²SCAN": 0.23, "HISS": 0.4, "r²SCAN": 0.37}, "absorbed_light_that_frees_the_carrier_eV": {"HSE06": 4.47, "DD-r²SCAN": 5.94, "HISS": 5.22, "r²SCAN": 3.98}, "doubts_on_the_cross_section": "The coupling along the line is very weak, as it is where symmetry forbids it, so other vibrations, or a band just past the edge, may carry the capture. A point charge overstates the repulsion of so heavy or weakly screened a carrier.", "direct_multiphonon_cross_section_at_300_K_cm²": {"HSE06": "under 1e-24", "DD-r²SCAN": "under 1e-24", "HISS": "under 1e-24", "r²SCAN": "under 1e-24"}, "in_HSE06": {"coupling_eV_per_u½Å": 0.0015, "coupling_taken_at": "N_i(-2)", "Sommerfeld_factor_at_300_K": 3.5e-05}}, "hole_capture": {"reaction": "N_i(-2) + h⁺ → N_i(-1)", "centre": "attractive", "energy_released_eV": {"HSE06": 6.3, "DD-r²SCAN": 7.98, "HISS": 7.07, "r²SCAN": 5.26}, "barrier_rests_on_an_extended_curve_in": "HSE06 and r²SCAN", "barrier_on_the_curves_eV": {"DD-r²SCAN": "not found, as too few points count", "HISS": "not found, as too few points count"}, "Marcus's_barrier_eV": {"HSE06": 0.29, "DD-r²SCAN": 0.59, "HISS": 0.32, "r²SCAN": 0.17}, "emitted_light_eV": {"HSE06": 3.35, "DD-r²SCAN": 4.64, "HISS": 3.76, "r²SCAN": 2.62}, "its_width_at_0_K_eV": {"HSE06": 0.7, "DD-r²SCAN": 0.73, "HISS": 0.72, "r²SCAN": 0.66}, "doubts_on_the_cross_section": "An attractive centre often captures much faster through its hydrogen-like states.", "direct_multiphonon_cross_section_at_300_K_cm²": {"HSE06": "under 1e-24", "r²SCAN": 2e-24}, "in_HSE06": {"coupling_eV_per_u½Å": 0.016, "coupling_taken_at": "N_i(-2)", "Sommerfeld_factor_at_300_K": 130.0}}, "agreement_between_methods": {"the_level_lies": {"in the gap's upper half": "HSE06, DD-r²SCAN, HISS and r²SCAN"}, "the_lower_barrier_on_the_curves_is": {"the electron's": "HSE06 and r²SCAN"}, "the_electron's_capture_is": {"not inverted": "HSE06, DD-r²SCAN, HISS and r²SCAN"}, "the_hole's_capture_is": {"inverted": "HSE06, DD-r²SCAN, HISS and r²SCAN"}, "range_of_λ_among_the_hybrids_as_percent_of_its_mean": 12}, "atoms_in_HSE06": {"orbital_that_takes_the_carrier": "By Löwdin's projections at x = 0.43 and one k-point, which can make like atoms differ, it has 49% on N1 (mostly p) and 40% on O1 (mostly p), and 1% on the half of the atoms that is furthest from the defect.", "bonds_and_near_distances_that_change_most_Å_from_-1_to_-2": ["Si1–O1 2.416 → 1.757", "O1–N1 1.540 → 2.139", "O3–Si1 1.630 → 1.762", "Si1–O5 1.623 → 1.688", "O4–Si1 1.620 → 1.684", "Si2–O2 1.662 → 1.718"], "columns": "atom | place at x = 0, in Å from the defect's middle | move to x = 1, in Å | moments at x = 0 and 1, in μB | Bader charges likewise", "nearest_atoms": ["O1 | -0.04 0.63 -0.44 | 0.61 -0.32 -0.36 | 0.00 0.24 | -0.96 -1.50", "N1 | 0.04 -0.63 0.44 | 0.05 -0.26 0.47 | 0.00 0.63 | -1.49 -1.73", "Si1 | 0.15 -1.75 -0.81 | 0.01 0.35 0.06 | 0.00 0.03 | 3.31 3.30", "Si2 | 1.07 0.69 0.88 | 0.03 -0.14 -0.06 | 0.00 0.03 | 3.33 3.30", "O2 | 2.36 1.26 0.00 | 0.11 0.13 0.20 | 0.00 0.00 | -1.67 -1.66", "O3 | -0.29 -3.19 -0.20 | -0.16 0.18 -0.19 | 0.00 0.01 | -1.68 -1.66", "O4 | -0.82 -1.40 -2.05 | -0.07 0.20 0.01 | 0.00 0.00 | -1.68 -1.67", "O5 | 1.62 -1.91 -1.47 | -0.06 -0.05 -0.01 | 0.00 0.00 | -1.68 -1.67"]}, "curves_in_HSE06": {"columns": "x | Q in u½Å | the cell's energy in eV above its own minimum, of N_i(-1) | of N_i(-2). Brackets mark a point that the curve leaves out, as one charge's electrons are changing their state there or before it, and a dash one that wasn't obtained.", "points": ["-0.77 | -4.89 | 2.581 | (5.319)", "-0.58 | -3.67 | 1.406 | (4.162)", "-0.40 | -2.53 | 0.629 | (3.400)", "-0.23 | -1.45 | 0.187 | (2.970)", "0.00 | 0.00 | 0.000 | (2.794)", "0.14 | 0.91 | 0.057 | (2.845)", "0.29 | 1.81 | 0.212 | (2.759)", "0.43 | 2.72 | 0.453 | 2.049", "0.57 | 3.63 | 0.791 | 1.245", "0.71 | 4.54 | 1.247 | 0.588", "0.86 | 5.44 | 1.850 | 0.154", "1.00 | 6.35 | 2.615 | 0.000", "1.14 | 7.23 | 3.488 | 0.146", "1.28 | 8.13 | (4.429) | 0.579", "1.45 | 9.19 | – | 1.399", "1.61 | 10.24 | – | 2.635"]}, "host_crystal": {"primitive_cell_Å": ["4.9192 0.0000 0.0000", "-2.4596 4.2602 0.0000", "0.0000 0.0000 5.4160"], "supercell_matrix": [[-2, 1, 0], [-2, -3, 0], [2, 1, 2]], "nearest_image_Å": 13, "means_over_directions_in_r²SCAN": {"optical_permittivity": 2.4, "static_permittivity": 4.5, "mean_longitudinal_optical_phonon_meV": 124}, "masses_of_one_band_and_valley_in_HSE06": {"electron": {"density_of_states": 0.49, "harmonic_mean": 0.49}, "hole": {"density_of_states": 4.2, "harmonic_mean": 3.0}}}, "notes_on_the_results": {"notes_with_values_in_HSE06_unless_they_name_another_method": ["This N_i(-1) lies 0.40 eV above the lowest that was found at that charge, and so is metastable. The level between the two charges' lowest states is at 6.70 eV from the valence band's edge.", "At the other charge's structure N_i(-1) has a lower electronic state than the one whose values are given: by 0.42 eV in HSE06 (net spin 2 μB), 0.97 eV in DD-r²SCAN (net spin 2 μB), 0.69 eV in HISS (net spin 2 μB) and 0.35 eV in r²SCAN (net spin 2 μB).", "N_i(-2) is never the lowest charge (a negative U), by at least 0.52 eV: -1 and -3 are equal at 6.18 eV from the valence band's edge.", "In HSE06, DD-r²SCAN, HISS and r²SCAN an atom moves by over 0.6 Å, so one straight vibration describes the change only roughly.", "In DD-r²SCAN the carrier changes its orbital on the defect between the minima. The curves keep to one orbital, so barriers beyond that change are less sure.", "A level that involves a strongly relaxed state can depend on the cell. "]}, "run_times": ["HSE06 relaxation and search for lower electronic states in our DFT code, 4 runs (145 atoms): 20 to 29 s each on one H200.", "HSE06 in our DFT code: both charges' relaxations, the points of both curves, and the searches for lower electronic states (145 atoms): 153 s on one H200.", "HSE06 relaxation of the perfect supercell, and band edges in the primitive cell, in our DFT code (144 atoms): 15 s on one H200.", "HSE06 electron–phonon couplings with the band edges in our DFT code (145 atoms): 73 s on one H200.", "DD-r²SCAN in our DFT code: both charges' relaxations, the points of both curves, and the searches for lower electronic states (145 atoms): 322 s on one H200.", "DD-r²SCAN relaxation of the perfect supercell, and band edges in the primitive cell, in our DFT code (144 atoms): 14 s on one H200.", "HISS in our DFT code: both charges' relaxations, the points of both curves, and the searches for lower electronic states (145 atoms): 259 s on one H200.", "HISS relaxation of the perfect supercell, and band edges in the primitive cell, in our DFT code (144 atoms): 24 s on one H200.", "r²SCAN in our DFT code: both charges' relaxations, the points of both curves, and the searches for lower electronic states (145 atoms): 741 s on 32 vCPUs (AMD EPYC).", "r²SCAN relaxation of the perfect supercell, and band edges in the primitive cell, in our DFT code (144 atoms): 10 s on 32 vCPUs (AMD EPYC)."]}